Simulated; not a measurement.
{"formula": "Ca7RuN6", "space_group": "Pbcn", "property": "Mössbauer parameters", "of": {"nucleus": "99Ru"}, "method": {"name": "r²SCAN", "program": "dft", "known_error": "In our tests its isomer shifts missed 11 measured ones by 0.06 mm/s on average, of a range of 1.9."}, "notes": ["The parameters are for atoms at rest. Velocities are for the γ ray of 89.4 keV. The coupling is eQVzz, for the excited level's tabulated quadrupole moment Q of +231 mb (Stone, IAEA, INDC(NDS)-0833, 2021).", "The isomer shift is against Ru metal, from the density at the nucleus by a straight line that is fitted to the measured shifts of 11 sites. Four of those are complex ions, which we calculated in salts of our own choice. We haven't compared this nucleus's calculated couplings with measured ones."], "caution": "The crystal's structure or ground state is in some doubt; see the notes after the results.", "structure": {"cell": {"a": 10.9, "b": 6.195, "c": 13.232}, "sites": [["Ca", "4c", 0, 0.0639, 0.25], ["Ca", "8d", 0.0379, 0.2282, 0.5209], ["Ca", "8d", 0.2061, 0.398, 0.1119], ["Ca", "8d", 0.2253, 0.3661, 0.8709], ["Ru", "4c", 0, 0.5748, 0.25], ["N", "8d", 0.0376, 0.3966, 0.3638], ["N", "8d", 0.134, 0.2416, 0.7042], ["N", "8d", 0.1673, 0.0958, 0.9895]], "relaxed_in": "r²SCAN", "starting_structure": "a calculated one from the Materials Project"}, "values": {"sites": {"Ru": {"isomer_shift_mm_per_s": 0.09, "quadrupole_coupling_mm_per_s": -0.33, "Vzz_1e21_V_per_m2": -4.25, "asymmetry": 0.74, "Vzz_axis": "at 72° to its shortest bond (to N)"}}}, "ground_state": {"method": "r²SCAN", "program": "dft", "energy_above_hull_meV_per_atom": 100, "magnetic_order": "none"}, "notes_on_the_results": {"notes": ["By Löwdin's projections, Ru's d orbitals hold 6.68 electrons, and dxy + dx²−y² − (dxz + dyz)/2 − dz² is −0.10, with z along the axis of Vzz. These counts move charge from anions to cations, so they compare only between sites with like neighbours, and to about 0.03 electron. A positive imbalance makes Vzz more positive, but uneven p orbitals, which aren't counted, often outweigh it.", "The remaining notes are on the crystal's structure and ground state.", "In r²SCAN, a gap as narrow as this crystal's is often half the real one, or less."]}, "run_times": {"this_property": ["r²SCAN single point with electric field gradients (56 atoms, 54 k-points): 43 s on 16 vCPUs (Intel Xeon).", "r²SCAN single point (56 atoms, 54 k-points): 89 s on 16 vCPUs (Intel Xeon).", "Together these used 35 vCPU-minutes."]}}